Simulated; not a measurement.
{"material": "amorphous Ta₅₀N₂₈B₂₂", "family": "amorphous metals", "design": {"base": "Ta", "second": "B", "second_percent": 22, "third": "N", "third_percent": 28, "fourth": null, "fourth_percent": 0}, "nominal_atomic_percent": {"B": 22.0, "N": 28.0, "Ta": 50.0}, "method": "One cell of this glass, which learned potentials quenched from the melt and DFT then relaxed. One cell's values scatter about the glass's. Where there is nitrogen, springs keep its atoms from pairing while a cell is hot, so a real melt might lose that nitrogen as gas. So fast a quench leaves more disorder than a real glass has, and the composition may really crystallise or unmix. VASP then calculated the cells in r²SCAN at one k-point, without spin. A cell counts as relaxed if no force is over 0.15 eV/Å. For the moduli, our DFT code relaxed the atoms of this cell further, to a tolerance of 0.01 eV/Å, in r²SCAN at one k-point, at VASP's volume and with spin treated as in VASP. No atom moved by more than 0.02 Å. Our DFT code then relaxed the atoms again under each of six strains, at ±1%. A cell gives no moduli if an atom then moves by over 0.15 Å. One k-point is coarse for a metal, so a finer mesh could move the moduli either way. The moduli are Voigt's averages, an upper bound. Neighbours are counted within the mean of their solid-angle shells (but within 0.4 Å of the sum of their covalent radii for a pair with N, or of B or P with B, Si, P or Ge), and their means are over the atoms. The mean bond length averages each kind of bond's median. The formation energy is from the elements' crystals and molecules, whose runs had their own cutoff and k-meshes, with no correction.", "check_against_measurements": {"summary": "Against measurements on amorphous metals, this method's mean error, and its root-mean-square error in a change, were: density 3% high and 9% (31 cases); Young's modulus 9% low and 17% (58 cases, and 2 with no value). Over amorphous materials of all sorts, they were 1% high and 2% for 50 bond lengths, and 1% high and 13% for 53 coordination numbers. No formation energy or thermal conductivity was compared. Magnetisations were compared almost only for alloys rich in Fe, Co and Ni. The spins start parallel, so a dilute alloy can keep a moment here and really be no ferromagnet, as Co₄₅Y₅₅ did, with 0.12 T. Moduli for which DFT relaxed the atoms under strain, as here, weren't compared with measurements. In those that were, a learned potential proposed how the atoms shift, which relaxes them less fully, and so gives stiffer values. So this record's method is probably further below measured moduli, on average, than that comparison shows.", "properties": {"density": {"bar": "missed, with an error in a change of 9%, against a bar of 5.5% and 80% for predicting no change", "least_change_taken_as_resolved": "10%"}, "Young's modulus": {"bar": "unchecked", "least_change_taken_as_resolved": "22%"}}}, "atoms_in_the_cell": {"B": 22, "N": 28, "Ta": 50}, "density_g_per_cm3": 13.141, "youngs_modulus_gpa": 239.635, "mean_coordination": 9.16, "mean_bond_length_angstrom": 2.525, "formation_energy_ev_per_atom": -0.649, "bulk_modulus_gpa": 230.726, "shear_modulus_gpa": 90.299, "failures": [], "structure_from_the_learned_potential": {"cubic_cell_side_angstrom": 10.683, "positions_angstrom": {"B": [[6.277, 2.496, 0.368], [4.505, 4.952, 10.432], [8.532, 8.911, 4.415], [9.036, 8.714, 10.637], [0.67, 7.673, 8.86], [1.484, 1.059, 4.357], [1.764, 0.433, 6.009], [10.676, 6.221, 2.324], [8.374, 7.34, 4.516], [10.421, 5.13, 5.572], [2.99, 9.661, 9.99], [4.288, 9.425, 3.445], [5.739, 10.208, 4.448], [6.213, 1.129, 4.141], [2.379, 7.653, 6.034], [0.344, 4.686, 9.913], [2.388, 6.985, 4.463], [3.318, 7.534, 7.511], [3.39, 10.568, 6.626], [1.086, 5.957, 9.019], [9.161, 10.423, 10.054], [9.171, 10.123, 1.04]], "N": [[6.228, 10.665, 8.562], [3.206, 6.865, 1.339], [5.376, 4.115, 3.323], [5.844, 6.774, 2.006], [9.588, 2.146, 9.272], [2.823, 4.318, 2.684], [7.934, 4.72, 2.245], [0.229, 9.059, 3.547], [9.393, 0.982, 3.991], [8.113, 7.856, 7.426], [5.287, 6.76, 4.853], [9.933, 2.524, 6.486], [4.956, 1.824, 0.227], [10.3, 2.266, 1.755], [6.911, 2.579, 7.06], [5.899, 8.114, 9.727], [1.622, 0.993, 0.681], [7.971, 5.417, 8.019], [7.182, 2.733, 9.877], [3.625, 1.624, 2.451], [4.267, 2.585, 8.439], [5.416, 5.059, 7.04], [6.49, 9.434, 1.717], [8.009, 3.406, 4.644], [2.566, 4.311, 6.897], [1.697, 2.291, 8.64], [4.356, 2.534, 5.613], [8.977, 0.052, 6.971]], "Ta": [[5.475, 0.924, 6.683], [3.808, 0.922, 4.402], [2.805, 10.402, 1.738], [10.314, 6.788, 10.677], [8.8, 5.323, 4.016], [4.556, 8.653, 5.721], [4.616, 9.387, 8.518], [1.74, 9.248, 7.531], [0.085, 7.412, 4.909], [0.002, 0.274, 2.523], [7.7, 6.968, 9.384], [9.805, 4.249, 1.521], [2.804, 4.208, 9.121], [8.074, 1.482, 5.562], [5.395, 0.623, 1.869], [9.37, 8.204, 2.346], [7.894, 1.141, 8.522], [7.821, 10.56, 3.076], [7.006, 9.721, 10.408], [8.515, 4.087, 6.599], [1.25, 5.068, 3.817], [7.382, 9.433, 6.219], [1.931, 5.187, 0.91], [0.674, 9.68, 10.492], [2.634, 7.444, 9.977], [3.679, 5.745, 6.128], [10.402, 2.775, 4.464], [5.829, 3.749, 8.59], [9.877, 6.436, 7.487], [7.073, 2.907, 2.748], [8.55, 1.659, 0.563], [4.74, 8.363, 1.075], [6.58, 5.355, 0.889], [10.273, 10.276, 5.332], [4.424, 3.421, 1.558], [9.536, 9.119, 8.309], [0.594, 3.995, 7.324], [0.144, 1.071, 7.775], [2.853, 2.221, 6.918], [8.865, 4.121, 9.474], [0.621, 2.456, 10.363], [6.866, 6.525, 6.351], [6.406, 8.065, 3.551], [5.874, 3.72, 5.24], [4.984, 6.509, 8.719], [3.304, 1.219, 9.798], [2.131, 9.399, 4.488], [1.628, 7.804, 2.263], [4.179, 5.911, 3.108], [1.756, 2.525, 2.4]]}}, "structure_relaxed_by_dft": {"cubic_cell_side_angstrom": 10.694, "positions_angstrom": {"B": [[6.251, 2.436, 0.383], [4.471, 5.032, 10.446], [8.586, 8.959, 4.283], [9.022, 8.677, 10.602], [0.636, 7.669, 8.827], [1.468, 1.032, 4.341], [1.797, 0.435, 6.001], [10.641, 6.248, 2.34], [8.32, 7.39, 4.426], [10.421, 5.141, 5.58], [3.023, 9.575, 10.147], [4.349, 9.523, 3.479], [5.754, 10.267, 4.402], [6.247, 1.195, 4.163], [2.435, 7.671, 6.029], [0.404, 4.683, 10.037], [2.335, 6.968, 4.476], [3.356, 7.542, 7.52], [3.453, 10.574, 6.576], [0.995, 5.915, 8.894], [9.181, 10.443, 10.011], [9.175, 10.112, 0.999]], "N": [[6.172, 0.074, 8.617], [3.195, 6.866, 1.385], [5.372, 4.085, 3.34], [5.826, 6.745, 2.01], [9.604, 2.128, 9.285], [2.834, 4.286, 2.773], [7.974, 4.672, 2.169], [0.258, 9.035, 3.593], [9.419, 0.947, 3.993], [8.164, 7.867, 7.407], [5.283, 6.823, 4.843], [9.969, 2.537, 6.465], [4.939, 1.743, 0.234], [10.307, 2.268, 1.793], [6.909, 2.636, 7.068], [5.908, 8.177, 9.722], [1.578, 0.965, 0.68], [7.977, 5.427, 8.037], [7.186, 2.79, 9.922], [3.625, 1.631, 2.489], [4.252, 2.666, 8.574], [5.441, 5.104, 7.036], [6.436, 9.44, 1.632], [8.029, 3.387, 4.596], [2.539, 4.291, 6.904], [1.72, 2.335, 8.719], [4.383, 2.516, 5.713], [8.989, 0.053, 6.956]], "Ta": [[5.559, 0.893, 6.642], [3.805, 0.955, 4.455], [2.78, 10.417, 1.793], [10.352, 6.772, 10.684], [8.756, 5.334, 4.012], [4.648, 8.681, 5.76], [4.632, 9.411, 8.539], [1.817, 9.299, 7.608], [10.681, 7.425, 4.921], [0.033, 0.229, 2.512], [7.695, 7.003, 9.385], [9.863, 4.248, 1.521], [2.792, 4.284, 9.156], [8.089, 1.464, 5.561], [5.396, 0.626, 1.981], [9.404, 8.224, 2.299], [7.848, 1.185, 8.515], [7.864, 10.623, 3.033], [7.04, 9.761, 10.432], [8.531, 4.087, 6.596], [1.197, 5.089, 3.801], [7.483, 9.383, 6.066], [1.98, 5.136, 0.997], [0.636, 9.631, 10.496], [2.609, 7.309, 9.909], [3.674, 5.738, 6.141], [10.297, 2.828, 4.404], [5.828, 3.791, 8.631], [9.887, 6.42, 7.478], [6.991, 2.984, 2.738], [8.567, 1.646, 0.536], [4.702, 8.311, 0.976], [6.519, 5.38, 0.825], [10.36, 10.306, 5.32], [4.397, 3.409, 1.552], [9.575, 9.167, 8.24], [0.576, 3.983, 7.41], [0.193, 1.124, 7.747], [2.914, 2.159, 7.04], [8.943, 4.168, 9.483], [0.596, 2.466, 10.398], [6.935, 6.535, 6.363], [6.345, 8.11, 3.483], [5.911, 3.714, 5.341], [5.01, 6.522, 8.722], [3.227, 1.153, 9.89], [2.19, 9.373, 4.496], [1.609, 7.808, 2.234], [4.192, 5.861, 3.162], [1.735, 2.48, 2.488]]}}, "run_times": ["tight r²SCAN relaxation in our DFT code, 6 runs (100 atoms): 44 to 116 s each on 16 vCPUs (AMD EPYC).", "r²SCAN relaxations in our DFT code at a strain of each sign, 21 runs (100 atoms): 64 to 479 s each on 16 vCPUs (AMD EPYC, Intel Xeon)."]}